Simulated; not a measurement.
{"title": "Diffusion of Zr through Ta₂AlC, by Al vacancies", "series": ["Guests in Ta₂AlC, on the Al site", "Zr in conducting carbides, on a metal's site"], "method": "Plane-wave PAW DFT in our DFT code, in a neutral periodic cell of the ideal crystal, of fixed size, at 0 K, with no zero-point energy or spin–orbit coupling. The learned potential PET-OMat-S 1.0 proposed starting structures, and gives none of the values. r²SCAN relaxed them with quicker settings: a 2×2×2 k-mesh, a smearing of 0.2 eV, coarser grids, larger cores for a host's late metals, and plane waves that fade out around 390 eV. r²SCAN's energies are single points at those structures, on a 6×6×5 mesh (interpolated from a coarser one) with that cutoff at 390 eV and a search for lower electronic and magnetic states, and are extrapolated from a smearing of 0.1 eV to none. PBEsol, RPBE and optB86b-vdW gave single points on the coarse mesh, with spin only where r²SCAN has moments and with those structures stretched to each one's own lattice, and take r²SCAN's correction for the mesh. Tantalum has 13 valence electrons.", "search": "The potential found 12 forms and tried 43 paths between them. r²SCAN then made 12 relaxations, screened the saddles that could matter by single points, and made 3 climbing-image elastic bands, from bent starts. No saddle's vibrations were calculated. The search allows one vacancy, within 6.1 Å of the guest, and at most one host atom on a wrong site, so it leaves out clusters of vacancies. This is diffusion through the perfect lattice, while in a real film grain boundaries are often much faster.", "definitions": "The migration barrier is the highest saddle of the lowest path found on which the guest can travel without end, over the defect's lowest form. The pair has to travel as a whole, so the vacancy must also get round the guest, or leave it and come back. A binding energy is positive where the two attract. The activation energies are the highest saddle over the lone guest on its site, with and without the cost of making the vacancy, and hold at low temperature while few guests are paired. But where a vacancy costs less than the binding energy, most guests on these sites are paired in equilibrium, so the one with equilibrium vacancies counts from the pair, and equals the migration barrier. Clusters aren't allowed for. A guest that prefers another sort of site has to pay that difference too. A removed host atom joins its own pure element (body-centred cubic Ta; face-centred cubic Al; diamond), so energies for different sites aren't for one equilibrium. A relaxation volume is by how much the defect would swell the crystal at a fixed shape (which the bulk modulus also assumes), and directions are on the conventional cell's three axes.", "known_errors": "Against measurements, the main method's activation energies with equilibrium vacancies, taken at a pure element's chemical potential or midway between the two and not at these records' narrower limits, were 51% off on average (2.25 eV, and at worst 101% too high, for Mo in MoSi₂) for 10 cases in TiC, ZrC, NbC, NiAl, MoSi₂, TiSi₂, CoSi₂ and TiN, and 9 were too high. That misses our mark for the values. The other functionals erred alike. The cell's size and the search's limits explain a part. The rest, which wasn't tested, is probably that real samples are off stoichiometry, and diffuse by clusters of defects or along boundaries. So diffusion in a real film may be many decades faster. The barrier wasn't checked apart from the other terms. In tests, a final mesh 1.6 times as dense moved 9 barriers by 0.01 eV on average (0.4% of their size, and 0.03 eV at most), and 21 vacancies' formation energies by 0.03 eV on average (1.4% of their size, and 0.13 eV at most). Cells of twice the size moved 14 barriers by 0.09 eV on average (3.0% of their size, and 0.39 eV at most), and 12 vacancies' formation energies by 0.07 eV on average (2.3% of their size, and 0.29 eV at most). VASP in our DFT code's place moved 7 barriers by 0.01 eV on average (0.3% of their size, and 0.02 eV at most), and 4 vacancies' formation energies by 0.01 eV on average (0.3% of their size, and 0.02 eV at most). The search can miss a lower path or form. Of 53 routes that a test searched again, twice as hard and with other potentials, 4 ended with a saddle or a resting form over 0.1 eV lower, and 2 with one that much higher, by up to 23% of the barrier. Binding energies are less sure in proportion. The denser mesh moved 7 of them by 0.03 eV on average (9% of their size, and 0.06 eV at most), and the larger cells moved 10 by 0.04 eV (10%, and 0.14 eV at most).", "doubts": ["Some of these results are doubtful; see the notes after them."], "host": {"name": "Ta₂AlC", "structure": "layered MAX phase", "space_group": "P6_3/mmc (194)", "r²SCAN lattice constants, Å": [3.076, 3.076, 13.93], "r²SCAN bulk modulus, GPa": 205, "supercell": "128 sites, at least 12.3 Å from their images", "formation energy, eV per atom": {"r²SCAN": -0.62, "PBEsol": -0.58, "RPBE": -0.56, "optB86b-vdW": -0.57}}, "values": {"migration barrier, eV": {"r²SCAN": 1.41, "PBEsol": 1.18, "RPBE": 1.25, "optB86b-vdW": 1.25}, "vacancy's formation energy, eV": {"against pure Al": {"r²SCAN": 2.94, "PBEsol": 3.01, "RPBE": 2.71, "optB86b-vdW": 2.92}}, "activation energy with equilibrium vacancies, eV": {"against pure Al": {"r²SCAN": 4.12, "PBEsol": 4.05, "RPBE": 3.77, "optB86b-vdW": 3.97}}, "binding energy of the lowest pair, eV": {"r²SCAN": 0.22, "PBEsol": 0.14, "RPBE": 0.19, "optB86b-vdW": 0.19}, "activation energy at a fixed concentration of vacancies, eV": {"r²SCAN": 1.18, "PBEsol": 1.04, "RPBE": 1.06, "optB86b-vdW": 1.05}, "r²SCAN binding energy of a pair 5.33 Å apart, partly with the quicker settings, eV": -0.07, "the path's highest hop that moves the guest": {"in which": "the guest moves 3.13 Å", "its top over the lowest pair, eV": {"r²SCAN": 1.41, "PBEsol": 1.18, "RPBE": 1.25, "optB86b-vdW": 1.25}}, "directions": "That barrier is for travel within the (0 0 1) plane or any equivalent. No way in all three dimensions was established. A vacancy that goes further than 6.1 Å from the guest wasn't tried, and might open more directions at that barrier.", "agreement": "r²SCAN, PBEsol, RPBE and optB86b-vdW put the migration barrier from 1.18 to 1.41 eV, a spread of 16% of r²SCAN's value."}, "rates": {"about": "Each is log₁₀ of a rate in s⁻¹, as ν exp(−E/kT) with that functional's energy. ν is 2.4 THz, the frequency in a sine-shaped well of the limiting hop's r²SCAN height, length and mass. That leaves out the entropy and the number of equivalent hops, which can add two or more decades, and an error of 0.1 eV is 0.75 decades at 400 °C.", "one pair's passages over the highest saddle": {"100 °C": {"r²SCAN": -6.6, "PBEsol": -3.6, "RPBE": -4.4, "optB86b-vdW": -4.5}, "400 °C": {"r²SCAN": 1.8, "PBEsol": 3.5, "RPBE": 3.1, "optB86b-vdW": 3.0}, "800 °C": {"r²SCAN": 5.8, "PBEsol": 6.8, "RPBE": 6.5, "optB86b-vdW": 6.5}}}, "the lowest form, in r²SCAN": {"form": "The guest is on a site of Ta, 0.14 Å from its centre. Empty or shared site: Al (2.7 Å from the guest). An atom of Ta (3.0 Å from the guest) stands on a site of Al.", "guest's nearest atoms' distances, Å": {"C": [2.26, 2.27, 2.3], "Al": [2.82]}, "guest's moment, μB": 0.0, "relaxation volume, Å³": 7.3, "atoms around the guest (x y z from it, Å)": "C 0.04 -1.78 1.39; C -1.53 0.92 1.41; C 1.59 0.91 1.38; Al 1.63 -0.84 -2.15; Ta 0.10 2.04 -2.14; Ta -3.06 0.02 0.16; Ta -1.50 -2.68 0.16; Ta -1.51 2.69 0.16; Ta 1.59 -2.66 0.12; Ta 1.60 2.69 0.16; Ta 3.13 0.02 0.14; Ta -1.49 -0.87 2.64; Ta 0.05 1.79 2.63; Ta 1.58 -0.86 2.63"}, "the highest saddle, in r²SCAN": {"on a hop in which": "the guest moves 3.13 Å", "guest's nearest atoms' distances, Å": {"Ta": [2.67, 2.68, 3.1, 3.1, 3.12, 3.12], "Al": [2.69, 2.88]}, "guest's moment, μB": 0.0, "relaxation volume, Å³": 7.6, "atoms around the guest (x y z from it, Å)": "Ta 1.04 -0.62 -2.38; Ta 1.04 -0.62 2.38; Al -2.34 1.33 0.00; Al 2.49 -1.44 0.00; Ta -0.59 2.05 -2.25; Ta -0.59 2.05 2.25; Ta -2.08 -0.54 -2.25; Ta -2.08 -0.54 2.26"}, "path": {"about": "Energies here are r²SCAN's with the quicker settings, over form A, which is the lowest with the final ones. These hops can be repeated without end, and each round advances the guest by 2.66 Å along [1 2 0] on average.", "forms": {"A": {"energy, eV": 0.0, "form": "The guest is on a site of Ta, 0.14 Å from its centre. Empty or shared site: Al (2.7 Å from the guest). An atom of Ta (3.0 Å from the guest) stands on a site of Al."}, "B": {"energy, eV": 0.3, "form": "The guest is on a site of Al, 0.03 Å from its centre. Empty site: Al (5.3 Å from the guest)."}, "C": {"energy, eV": 0.36, "form": "The guest is on a site of Al, 0.06 Å from its centre. Empty site: Al (3.1 Å from the guest)."}, "D": {"energy, eV": 0.35, "form": "The guest is on a site of Al, 0.01 Å from its centre. Empty site: Al (5.3 Å from the guest)."}}, "hops": [{"from": "B", "to": "C", "in which": "an atom of Al moves 2.89 Å", "top, eV": 1.08}, {"from": "C", "to": "D", "in which": "an atom of Al moves 2.97 Å", "top, eV": 1.1}, {"from": "D", "to": "C", "in which": "an atom of Al moves 2.97 Å", "top, eV": 1.1}, {"from": "C", "to": "C", "in which": "the guest moves 3.13 Å", "top, eV": 1.43}, {"from": "C", "to": "B", "in which": "an atom of Al moves 2.89 Å", "top, eV": 1.08}]}, "notes_on_the_results": {"doubts": ["The host's atoms are arranged otherwise in the lowest pair than round the lone vacancy. The other methods take r²SCAN's choice for each, which may itself make their binding energies differ."]}, "run_times": ["r²SCAN relaxation of the perfect supercell, in our DFT code (128 atoms): 80 s on 16 vCPUs (AMD EPYC).", "r²SCAN single points at the full cutoff, on the fine mesh with a search for lower electronic states, and on the coarse mesh, in our DFT code, 2 runs (127 to 128 atoms): 468 to 488 s each on 32 vCPUs (AMD EPYC).", "single points in PBEsol, RPBE, optB86b-vdW, in our DFT code, 2 runs (127 to 128 atoms): 179 to 204 s each on 8 vCPUs (AMD EPYC, Intel Xeon).", "relaxations of a reference crystal or molecule in each functional, in our DFT code, 10 runs (1 to 8 atoms): 4 to 43 s each on 8 vCPUs (AMD EPYC, Intel Xeon).", "a search for forms and paths with the learned potential PET-OMat-S 1.0, which only proposes structures (127 atoms): 480 s on 8 vCPUs (Intel Xeon).", "a stretch of the search for the lowest path, which is many r²SCAN relaxations and elastic bands, in our DFT code (127 atoms): 96 s on one H100.", "r²SCAN single points at the full cutoff, on the fine mesh with a search for lower electronic states, and on the coarse mesh, in our DFT code, 3 runs (127 to 128 atoms): 33 to 48 s each on one H100.", "single points in PBEsol, RPBE, optB86b-vdW, in our DFT code, 2 runs (127 to 128 atoms): 12 to 19 s each on one H100.", "a search for single sites' forms with the learned potential PET-OMat-S 1.0, which only proposes structures, 2 runs (127 to 128 atoms): 91 to 206 s each on 4 vCPUs (AMD EPYC).", "r²SCAN relaxations of one site, in our DFT code, 2 runs (127 to 128 atoms): 209 to 257 s each on 8 vCPUs (AMD EPYC, AMD EPYC 9755)."]}